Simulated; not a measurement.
{"formula": "NbFeAl2", "space_group": "P4/mmm", "property": "optical response and colour of a metal", "method": {"name": "r²SCAN", "program": "dft", "known_error": "In our tests on 21 metals, its reflectance near 633 nm missed the measured one by 4 percentage points in the median, but by 19 to 28 in copper, TiN and AuAl₂, and in an earlier test by 38 in VN."}, "notes": ["The spectrum is that of independent particles, without local fields or spin–orbit coupling. The free electrons' damping isn't calculated, but taken as 0.1 eV. The transitions between bands are smeared by 0.1 eV, and their lifetimes, which would smooth peaks and dips, are left out.", "A reflectance is a flat surface's at normal incidence, and the colour is that of its mirror reflection in daylight. They and ε are means over polarisations. The film is free-standing and has that mean ε, and the sunlight is AM1.5G. The sphere is far smaller than the wavelength, and a value for a range is a mean over photon energy. The dip is the lowest clear local minimum from 390 to 750 nm, and its place is only rough.", "These are the figures of the magnetic order that is given, and can change much with that order. The plasma energy and colour can be far off if the moments are false.", "The lowest plasmon is taken as the first energy at which ε₁ rises through zero with an ε₂ under 2, or under 5 if that zero is sharp. The strongest peak of energy loss can lie far higher. Over 8 eV ε₁ often grazes zero, so the plasmon can be many eV wide, and another zero could have counted. Its energy hasn't been tested against measurement.", "The remaining notes are on the crystal's structure and ground state.", "r²SCAN puts the magnetic metals Cr, Fe and Co too low in energy beside many of their compounds, so one that has been made can seem unstable, most of all where that element is among its competing phases.", "r²SCAN can give a metal moments that are too large, or that the real one lacks, and can choose the wrong order."], "values": {"unscreened_plasma_energy_of_free_electrons_eV": 3.9, "least_unscreened_plasma_energy_over_polarisations_eV": 2.98, "polarisation_of_plasmon_and_onset": "across c", "lowest_plasmon_eV": 19.26, "interband_onset_eV": null, "reflectance_percent": {"450 nm": 50, "550 nm": 48, "633 nm": 51, "650 nm": 50}, "permittivity_at_633_nm": {"ε1": 3.5, "ε2": 20}, "dip_in_reflectance": {"wavelength_nm": 520, "reflectance_percent": 46}, "interband_ε2": {"0.5 eV": 44, "0.75 eV": 45, "1 eV": 29, "1.25 eV": 26, "1.5 eV": 21, "2 eV": 20, "3 eV": 17, "5 eV": 8.0}, "colour_CIELAB": {"L*": 75, "a*": 4, "b*": -1, "C*": 4}, "sunlight_absorbed_by_an_opaque_piece_percent": 45, "daylight_through_a_10_nm_film_percent": 26, "width_of_hyperbolic_range_eV": 0.0, "absorption_of_a_small_sphere_in_water_um2_per_um3": {"400 to 700 nm": 13, "700 to 1350 nm": 5.9}, "mean_interband_ε2_from_800_to_2500_nm": 32}, "structure": {"cell": {"a": 2.89, "c": 6.821}, "sites": [["Nb", "1a", 0, 0, 0], ["Fe", "1b", 0, 0, 0.5], ["Al", "2h", 0.5, 0.5, 0.2995]], "relaxed_in": "r²SCAN", "starting_structure": "a calculated one from the Alexandria database"}, "ground_state": {"method": "r²SCAN", "program": "dft", "energy_above_hull_meV_per_atom": 103, "magnetic_order": "antiferromagnetic"}, "notes_on_the_results": {"notes": ["The free electrons' plasma energy is 3.90 eV (4.3 across c and 3.0 along c). The plasmon is given for light polarised across c, where the crystal conducts best. That polarisation's ε₁ first rises through zero at 1.34 eV, but with an ε₂ of 21 that is too damped to count as a plasmon. The lowest zero that is sharp, or has little loss, is the plasmon at 19.26 eV.", "For light polarised across c, the ε₂ of the transitions between bands is already over 1 at 0.3 eV, the lowest energy that is looked at, so no onset is given. A clear window, in which it stays under 1 just above the plasmon, is looked for only where the plasmon lies under 5 eV.", "At 633 nm, depending on the polarisation, it reflects 51% across c and 49% along c, a contrast of 2 points.", "The absorption of a small sphere of it in water has no strong, clear peak between 0.5 and 5 eV, but rises to 56 μm² per μm³ by 5 eV. The sphere's plasmon needs ε₁ near −3.5 and a small ε₂.", "From 1.35 eV to 1.78 eV, ε₁ is negative for one polarisation and positive for another, and that is the widest of several such stretches. But to count as hyperbolic it has to be larger in size than ε₂ in both, and no such range is 0.05 eV wide. Within that stretch it comes nearest at 1.51 eV, where ε is 2.7 + 21i across c and −3.0 + 22i along c."]}, "run_times": {"this_property": ["r²SCAN single point with independent-particle optics (8 atoms, 720 k-points, 180-point k-mesh for the optics, 92 bands, k·p interpolation between the k-points, spin-polarised): 74 s on 4 vCPUs (AMD EPYC)."]}}